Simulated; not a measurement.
{"formula": "Dy2CdTe4", "space_group": "Fd-3m", "property": "effective masses", "method": {"name": "r²SCAN+rVV10 without spin–orbit coupling or phonons, as the bare bands' conductivity masses, averaged over each edge's carriers at 300 K", "program": "Our DFT code and BoltzTraP2 26.3.1", "known_error": "We have no test with 4f electrons in the core, and in our tests on two lead chalcogenides, of whose gaps spin–orbit coupling takes much, masses without it were about four times the measured ones or more."}, "notes": ["The distance to the next band is the least at one k-point, among the states within 0.1 eV of the edge.", "A density-of-states mass gives the effective density of states at 300 K, and can lie under the conductivity mass where a band isn't parabolic.", "Spin–orbit coupling on its heavy atoms can change the masses markedly.", "Real 4f levels, which are left out, can lie within the gap, and then take the place of a band edge.", "Spin–orbit coupling splits a degenerate valence top, and in our tests on nine cubic crystals made the holes' density-of-states mass 1.8 times lighter.", "The remaining notes are on the crystal's structure and ground state.", "Dy is calculated as trivalent, with its 4f electrons held in the core, so their moment and levels are left out. Its PAW file is pslibrary's, regenerated with an added f projector that was set by agreement with VASP.", "Without spin–orbit coupling, a narrow gap in r²SCAN+rVV10 of a compound of Sb, Te, Hg or Tl can be too wide as well as too narrow."], "caution": "Some of these results are doubtful; see the notes after them.", "values": {"electron_mass_mₑ": 0.17, "electron_density_of_states_mass_mₑ": 0.15, "effective_density_of_conduction_states_at_300_K_per_cm3": 1.5e+18, "conduction_bottom_at": "Γ", "distance_to_the_next_conduction_band_eV": 1.2, "hole_mass_mₑ": 0.58, "hole_density_of_states_mass_mₑ": 1.3, "effective_density_of_valence_states_at_300_K_per_cm3": 3.9e+19, "valence_top_at": "Γ", "distance_to_the_next_valence_band_eV": 0.0}, "structure": {"origin_choice": 2, "cell": {"a": 12.503}, "sites": [["Dy", "16c", 0, 0, 0], ["Cd", "8b", 0.375, 0.375, 0.375], ["Te", "32e", 0.2447, 0.2447, 0.2447]], "relaxed_in": "r²SCAN+rVV10", "starting_structure": "a calculated one from the Materials Project"}, "ground_state": {"method": "r²SCAN+rVV10", "program": "our DFT code", "energy_above_hull_meV_per_atom": 22, "magnetic_order_without_4f_moments": "none"}, "notes_on_the_results": {"notes": ["Three bands meet at the valence top.", "Spin–orbit coupling, which is left out, may take much of so narrow a gap or invert it, which would make these masses false.", "The remaining notes are on the crystal's structure and ground state.", "A further run in VASP shows that spin–orbit coupling may open, close or invert a gap in the ground state."]}, "run_times": {"this_property": ["Our DFT code, r²SCAN+rVV10 single point with band energies (14 atoms, 4×4×4 k-mesh, bands at 10 k-points): 16 s on 4 vCPUs (AMD EPYC).", "Our DFT code, r²SCAN+rVV10 single point with band energies, 5 runs (14 atoms, 4×4×4 k-mesh): from 11 s (bands at 53 k-points) to 31 s (bands at 320 k-points) on 16 vCPUs (AMD EPYC), summing to 99 s.", "BoltzTraP2, band interpolation and Boltzmann transport (14 atoms, 4 bands, 182 irreducible k-points): 4 s on 4 vCPUs (AMD EPYC).", "Together these used 28 vCPU-minutes."]}}